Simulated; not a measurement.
{"formula": "NdPmAl2O6", "space_group": "Imm2", "property": "relaxed structure and formation energy", "method": {"name": "r²SCAN", "program": "our DFT code", "known_error": "On compounds of trivalent lanthanides with 4f in the core in our tests, it missed measured volumes by 1.5% and five formation enthalpies by 0.1 eV per atom on average. Its competing phases and elements may have used any of our builds. Put on one zero, their energies agreed within 0.13 meV per atom in nine of ten, but about one magnetic run in fifty ended in another state."}, "notes": ["A learned potential took the relaxation's first steps, and DFT finished it. No distortion of lower symmetry was looked for, except any that an order of spins or orbitals brings, so the crystal may be unstable against one.", "The hull is built from a list of measured and predicted phases of these elements, in the same method. Most of those were relaxed by a learned potential and then loosely by DFT, which in a few left the potential's cell as it was.", "The density takes Pm's mass number as 145.", "A label such as O1 counts that element's sites, in the structure's order.", "Our list of phases has no other structure of this formula, so none was compared.", "Nd and Pm are calculated as trivalent, with their 4f electrons held in the core, so those moments and levels are left out. Their PAW files are pslibrary's, regenerated with an added f projector that was set by agreement with VASP.", "Holding 4f in the core leaves false steps in formation energy from one lanthanide to the next. In our tests against measurement, and relative to La₂O₃, the sesquioxides in plain r²SCAN are bound too weakly by 0.4 eV for each Pr, 0.25 for Nd and 0.1 for Sm, and too strongly by up to 0.1 for Tb to Er and 0.2 for Tm. Gd's and Lu's, with 4f in the valence, are 0.15 and 0.2 too weak on that scale. The steps are smaller in alloys. The energy above the hull mostly cancels these steps. A frozen 4f shell overstates the lanthanides' contraction. In our r²SCAN tests against measured cells, insulators' volumes were typically 2% too large with Pr or Nd and 1 to 2% too small with Dy to Tm, against 0.5% too large with Y, La or Lu.", "Promethium has no stable isotope, so this crystal is radioactive.", "The gap in r²SCAN is usually too narrow, but the 4f levels that are left out, above all Pr's and Tb's, can really lie inside a wide gap, and make the real one narrower still."], "structure": {"cell": {"a": 5.285, "b": 7.487, "c": 5.335}, "sites": [["Nd", "2a", 0, 0, 0], ["Pm", "2b", 0, 0.5, 0.0096], ["Al", "4d", 0, 0.2499, 0.504], ["O", "2a", 0, 0, 0.4442], ["O", "2b", 0, 0.5, 0.5673], ["O", "8e", 0.2488, 0.2828, 0.2527]], "relaxed_in": "r²SCAN", "before_relaxation": {"source": "a guess, made by putting other elements into another crystal's structure, and relaxing or resizing it with learned potentials", "space_group": "Imm2", "cell": {"a": 5.277, "b": 7.474, "c": 5.325}, "sites": [["Nd", "2a", 0, 0, 0], ["Pm", "2b", 0, 0.5, 0.0135], ["Al", "4d", 0, 0.2499, 0.5059], ["O", "2a", 0, 0, 0.4401], ["O", "2b", 0, 0.5, 0.5757], ["O", "8e", 0.2478, 0.2866, 0.2545]]}}, "values": {"formation_energy_eV_per_atom": -3.585, "energy_above_hull_meV_per_atom": 1, "band_gap_eV": 4.31, "gap_is_direct": false, "least_direct_gap_eV": 4.39, "density_g_per_cm3": 6.91, "volume_Å3_per_atom": 10.55, "magnetic_order_without_4f_moments": "none", "dimensions_of_bonding": 3, "is_polar": true, "nearest_neighbours_Å": {"Al–O": 1.89, "Pm–O": 2.36, "Nd–O": 2.37}, "neighbours": {"Nd": "11 O at 2.37 to 2.83 Å [1 more O at 2.96 Å]", "Pm": "11 O at 2.36 to 2.85 Å [1 more O at 2.98 Å]", "Al": "6 O (4 at 1.89 and 2 at 1.90 Å) [AlO₆ octahedron]", "O1": "2 Al at 1.90 Å (161° apart), 1 Nd at 2.37 Å and 2 Pm at 2.67 Å", "O2": "2 Al at 1.90 Å (160° apart), 1 Pm at 2.36 Å and 2 Nd at 2.67 Å", "O3": "2 Al at 1.89 Å (165° apart), 2 Pm at 2.46 and 2.85 Å and 2 Nd at 2.48 and 2.83 Å"}, "shortest_distances_of_other_pairs_Å": {"Pm–Al": 3.23, "Nd–Al": 3.24, "Nd–Pm": 3.72, "Al–Al": 3.74}, "lowest_mixture_of_other_formulas": [{"formula": "NdAlO3", "space_group": "R-3c", "share_of_atoms": 0.5, "formation_energy_eV_per_atom": -3.577, "structure_is_from": "the Materials Project"}, {"formula": "PmAlO3", "space_group": "Pnma", "share_of_atoms": 0.5, "formation_energy_eV_per_atom": -3.594, "structure_is_by_analogy": true}], "energy_above_that_mixture_meV_per_atom": 1}, "notes_on_the_results": {"notes": ["Through its 11 O, Nd shares faces with 4 Pm and 6 Al, edges with 2 Pm and 2 Al, and corners with 10 Nd. Through its 11 O, Pm shares faces with 4 Nd and 6 Al, edges with 2 Nd and 2 Al, and corners with 10 Pm. Through its 6 O, Al shares faces with 3 Nd and 3 Pm, edges with 1 Nd and 1 Pm, and corners with 6 Al (Al–O–Al 160 to 165°).", "The formation energy is relative to double hcp Nd, double hcp Pm, fcc Al and O₂ molecules.", "The relaxed crystal is itself among the listed phases, one built by analogy with a form of CeNdAl₂O₆.", "No moments survive from a start with parallel spins.", "The band gap is indirect, from the zone-boundary point k = (0.5, 0, 0.5) to Γ. The least direct gap lies at Γ. Here k is in the reciprocal axes of the conventional cell."]}, "run_times": {"relaxation_and_ground_state": ["The learned potential PET-OMat, first guess at the structure, which DFT may not use (10 atoms): 12 s on 4 vCPUs (AMD EPYC).", "Our DFT code, r²SCAN single point, 2 runs (10 atoms): 8 s (108 k-points, spin-polarised) and 20 s (7×7×7 k-mesh) on 4 vCPUs (Intel Xeon).", "Our DFT code, r²SCAN relaxation (10 atoms, 108 k-points, 5 steps): 12 s on 4 vCPUs (Intel Xeon).", "Our DFT code, r²SCAN single point with band energies, 2 runs (10 atoms, 108 k-points): 7 s (bands at 9 k-points) and 11 s (bands at 96 k-points) on 4 vCPUs (Intel Xeon).", "Together these used 4.7 vCPU-minutes."]}}